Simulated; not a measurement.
{"film": "amorphous In₂O₃", "defect": "one added H", "series": "Added H atoms in amorphous In₂O₃, from site to site", "method": "Plane-wave PAW DFT in our DFT code, at the one k-point (¼, ¼, ¼) and at the film's own fixed lattice. r²SCAN found the structures, with the middle of a smooth cutoff at 330 eV in the searches and then at 540 eV. HSE06, DD-PBE0 and HISS are single points at those structures, at 510 eV. DD-PBE0 has 1/ε∞ = 0.243 of exact exchange, by the film's calculated ε∞, and HISS is a double range-separated hybrid. An even number of electrons was relaxed without spin, and then tested for a lower magnetic state in r²SCAN, but in the hybrids only at saddles with a narrow gap. \"HSE06, relaxed\" is no single point, but has each structure converged again in HSE06. At each charge DFT relaxed starting structures about the site, and for a full shell that stayed there a learned potential proposed more. The lowest form at the site was taken, which needn't be the lowest in the cell. Where hops were searched, it then settled, step by step, into any lower minimum that it reaches with its electrons kept, either over less than 0.2 eV or, if that minimum is no hop away, by a way no higher than its lowest hop. Values are for the settled form unless they say otherwise. H was searched throughout one sphere, of radius 3.5 Å about an O, so its forms lie at different places. At +1 it's a hydroxyl. At −1 it was searched as H⁻ on metal, and separately as a hydroxyl beside two electrons that metals trap within 4.2 Å of the H, and a level takes the lower of those in each method unless it says otherwise. That second search mostly began by drawing two metals together as the O between them made way. It had no learned potential, hops or settling, so how fast its form arises is unknown, and charge 0 wasn't started from it. A formation energy has the Fermi level at the conduction edge, counts O from ½O₂ and H from ½H₂ at rest, and has Kumagai and Oba's correction for a charge's images. A level (q/q′) is the Fermi level at which those charges tie. Levels are counted from the same method's conduction edge in the perfect cell, with its atoms at rest, so a negative one is in the gap and a positive one in the band. That edge is at Γ, from a 2×2×2 mesh. Electrons that spread over more than a quarter of the atoms are the band's, and give no value. Atoms' shares and charges, lengths and harmonic wavenumbers are r²SCAN's. A free energy adds the ideal gas and three modes for each atom that comes or goes, and no other change in the film's vibrations or edges. To see whether the glass itself had relaxed, each full shell's form was undone, with any missing O put back in the best of up to 25 holes. A form one hop away wasn't, and may include such a gain. It's the end of one of the lowest few hops, and others may end lower. In, Ga and Zn count as bonded to O within 2.65, 2.35 and 2.5 Å, and to H within 2.45, 2.2 and 2.25. A bond to O is broken or made if it passes that by 0.15 Å on both sides. Coordinates are in Å from the O, the vacant site, the H or the middle of two H.", "film's_making": "The film is modelled by 7 cubic, periodic and stoichiometric cells of 180 atoms, with no surface and no hydrogen of their own. A learned potential cooled each from a melt, at 30 K/ps from 1,900 to 700 K, at no pressure. Most compositions were cooled more slowly, but those like this one then tend to crystallise. 5 more of this film's cells were dropped for beginning to crystallise. r²SCAN relaxed the cells to zero pressure, though a cube keeps a shear stress of about 1 GPa, and aged them: it put a vacancy (neutral, and +2) or a proton at each O, or a hydride beside each metal atom, relaxed, undid that and relaxed again, and kept any form that was over 0.04 eV lower with no O–O or metal–metal bond. A wider search can still find lower ones. A sputtered or ALD film isn't made so, and its structure may differ.", "known_errors": "At 34 sites r²SCAN's search was repeated with twice the effort and another seed. Of their 60 forms, 49 kept their energy within 0.05 eV. Seven came out lower, by up to 0.4 eV (about 30% of r²SCAN's gap), and four higher, by up to 0.75. Forms in five compositions were relaxed again in cells eight times as large, in r²SCAN at the lower cutoff and with no new search. Some bare vacancies then gave their electrons to the band, and fell by 0.4 to 1.5 eV (30% of r²SCAN's gap or more), so the small cell can hold forms that a film wouldn't. They were all three neutral ones whose filled level lay within 0.3 eV of the conduction edge, three of 13 from there to 0.7, and seven of nine at +1 within 0.6, but none of 13 deeper forms. With electrons kept at the defect, 39 levels moved by 0.05 eV (root mean square; 4% of that gap), and 81 formation energies by 0.06, but 20 others, in which more than five atoms move over 0.5 Å, by 0.18 (15%). At the same structures, 16 r²SCAN levels differed in VASP by 0.04 eV, and 40 formation energies by 0.07 (root mean squares; 3 and 5% of the gap). From each method's conduction edge, 29 levels lay on average 0.57 eV higher in r²SCAN than in the RPA with G₀W₀'s edge, and 0.40 higher in HSE06 (19 and 14% of G₀W₀'s gap). DD-PBE0's and HISS's differed from the RPA's by 2 and 5% of it (root mean squares), though their gaps are 17% wider. Those tests were made before the hydroxyl was searched at −1. With about twice the starts its energy stayed within 0.05 eV at 17 of 24 sites, fell at six, by up to 0.3 eV (about 25% of r²SCAN's gap), and rose at one, by 0.4. A site then also starts from the whole cell's other minima, which lowered about one in eight, by a median of 0.3 eV and up to 1.2. Others may be missed by as much. In cells eight times as large, 20 forms with two electrons trapped beside one H were relaxed again too. Five of the nine whose filled level lay over r²SCAN's conduction edge or within 0.3 eV of it gave them to the band, but none of 11 deeper ones. With their electrons kept, their levels moved by 0.05 eV (root mean square; 3% of r²SCAN's gap). With the hydroxyl, 13 r²SCAN levels differed in VASP by 0.02 eV (2% of the gap), and 11 lay on average 0.57 eV over the RPA's, HSE06's 0.36 over, DD-PBE0's 0.04 under and HISS's 0.06 over (19, 12, 1 and 2% of G₀W₀'s gap). The correction for images puts its whole charge at the H, which by a model of two point charges lowers its level by about 0.02 eV.", "lab_check": "We found no measured thermodynamic level or formation energy of this defect in an amorphous film, so those and their trends with composition are unchecked. r²SCAN and HSE06 make H a shallow donor in crystalline ZnO, In₂O₃ and β-Ga₂O₃, as H or muonium is observed to be, while DD-PBE0 and HISS put its (+1/−1) level 0.3 eV under β-Ga₂O₃'s conduction edge. In dense amorphous InGaZnO₄ each method makes the lowest H⁺ stabler than the lowest H⁻ up to the conduction edge, in all eight cells, and in HSE06 no neutral atom was stable at any of 58 sites, as measured carriers and muons imply. A hydroxyl beside two trapped electrons, which was searched after that check, is stabler than the cell's lowest H⁺ at the edge in one of them in DD-PBE0 and HISS, and in none in r²SCAN or HSE06. With no bar set, H⁻'s filled level there (at the 50 or so sites where it stood out from the valence band) was on average 27% shallower in HSE06 than a measured state that grows with H but may be OH's, and 3 to 6% deeper in HISS and DD-PBE0. Five of hydrogen's harmonic wavenumbers in crystalline ZnO and In₂O₃ were 5.3% from measured ones in r²SCAN (root mean square, with the stretches' anharmonicity taken out), which just misses our bar of 5%. HSE06's gap of amorphous InGaZnO₄ is 21% under measured ones, and DD-PBE0's and HISS's are 8 to 9% over.", "cell": {"atoms": "In72 O108", "side_Å": 13.43, "film's_density_g/cm³": 6.77}, "site": "cell 5, site 174, an O that was chosen at random, apart from its cell's others", "cell's_gap_eV": {"r²SCAN": 1.09, "HSE06": 1.99, "DD-PBE0": 2.61, "HISS": 2.88, "HSE06, relaxed": 2.06}, "calculated_static_permittivity_in_the_correction": 15.9, "charges": [{"charge": "+1", "starting_structures": "50, of which 11 went to another place or bonding", "hydrogen_is": "a hydroxyl", "hydrogen": [{"nearest_O_Å": 0.98, "next_O_Å": 1.92, "between_those_O_Å": 2.89, "nearest_O's_metals": "In at 2.23 Å (5 O), In at 2.31 Å (5 O), In at 2.38 Å (5 O)", "Bader_charge_e": 0.58}], "from_the_chosen_site_Å": 2.8, "film's_change": {"furthest_move": "In by 0.23 Å"}, "atoms_within_3.5_Å_xyz": "H 0.00 0.00 0.00; O 0.74 -0.63 0.11; O -1.41 1.29 -0.09; In 0.41 2.45 -0.63; In -0.05 -2.37 1.26; O 1.58 1.92 1.10; In -2.71 -0.58 -0.52; O -1.46 -2.41 -0.28; In 2.17 0.09 1.88; In 2.50 -0.37 -1.35; O 1.09 -1.06 -2.74; O 1.78 1.53 -2.08; O -1.84 -0.72 -2.45; In -0.38 -2.32 -2.14; O -1.13 -1.57 2.77; O 1.79 -1.94 2.17", "H's_wavenumbers_cm⁻¹": [3410, 1065, 785], "formation_energy_eV": {"r²SCAN": -1.55, "HSE06": -1.49, "DD-PBE0": -1.21, "HISS": -1.23, "HSE06, relaxed": -1.39}, "of_which_the_images'_correction_in_r²SCAN_eV": 0.09, "to_add_for_a_free_energy_eV": {"for its H, against 0.05 bar of H₂": {"250 °C": 0.57}}}, {"charge": "0", "searched_without": "any start from the hydroxyl beside trapped electrons, which with one electron may be a form too, and the lowest", "starting_structures": "2, of which 2 gave electrons to the conduction band", "no_form": "r²SCAN found none here, and the hybrids weren't tried."}, {"charge": "−1", "searched_as": "H⁻ on metal", "starting_structures": "45, of which 2 went to another place or bonding and 21 gave electrons to the conduction band", "hydrogen_is": "H on metal", "hydrogen": [{"nearest_O_Å": 2.368, "its_metals": "In at 1.81 Å (5 O), In at 2.02 Å (5 O)", "Bader_charge_e": -0.4}], "from_the_chosen_site_Å": 1.32, "film's_change": {"furthest_move": "O by 1.54 Å", "move_over_0.5_Å": "2 O", "bonds_broken": "3 In–O", "bonds_made": "4 In–O"}, "atoms_within_3.5_Å_xyz": "H 0.00 0.00 0.00; In 0.12 -0.19 -1.80; In -1.92 0.51 0.36; O 1.87 -0.16 1.44; O -0.63 1.69 1.70; O -1.94 -0.83 -1.49; O 0.65 -2.38 -0.97; O -1.29 2.08 -1.04; O 1.63 1.70 -1.46; In 0.31 2.87 0.10; In 2.00 -2.19 0.84; In 0.61 0.66 3.00; O -2.50 -0.71 1.97; In 3.09 1.16 0.02", "H's_wavenumbers_cm⁻¹": [1489, 1008, 706], "highest_filled_Kohn–Sham_level_with_over_8%_on_H,_where_near_or_over_the_valence_edge_eV": {"r²SCAN": -0.77, "HSE06": -1.53, "DD-PBE0": -2.15, "HISS": -2.31, "HSE06, relaxed": -1.61}, "formation_energy_eV": {"r²SCAN": 1.69, "HSE06": 1.6, "DD-PBE0": 1.32, "HISS": 1.23, "HSE06, relaxed": 1.58}, "of_which_the_images'_correction_in_r²SCAN_eV": 0.07, "to_add_for_a_free_energy_eV": {"for its H, against 0.05 bar of H₂": {"100 °C": 0.31}}}, {"charge": "−1", "searched_as": "a hydroxyl beside two trapped electrons", "starting_structures": "94, of which 68 gave electrons to the conduction band, 3 went to another place or bonding and 11 trapped their charge elsewhere in the film", "hydrogen_is": "a hydroxyl", "hydrogen": [{"nearest_O_Å": 0.974, "next_O_Å": 2.0, "between_those_O_Å": 2.85, "nearest_O's_metals": "In at 2.15 Å (5 O), In at 2.17 Å (5 O)", "Bader_charge_e": 0.6}], "trapped_electrons": {"of_the_highest_filled_level": "In with 4 O has 20% (and gains 0.64 e), In with 4 O has 16% (and gains 0.51 e)", "closest_of_those_metals": "In–In at 2.83 Å, against 3.34 in the perfect film"}, "from_the_chosen_site_Å": 3.27, "film's_change": {"furthest_move": "O by 1.89 Å", "move_over_0.5_Å": "6 O and 4 In", "bonds_broken": "6 In–O", "bonds_made": "4 In–O"}, "atoms_within_3.5_Å_xyz": "H 0.00 0.00 0.00; O 0.54 0.75 -0.32; O -1.09 -1.58 -0.57; In 1.87 0.07 -1.86; O -2.32 1.36 -0.03; In 0.49 2.54 0.90; O 1.78 -1.87 -1.07; O 0.19 1.25 2.53; O 0.32 -1.53 2.48; In -2.87 -0.64 -0.10; In -0.84 -2.86 1.10; In 0.00 -2.38 -2.12; In 1.95 -0.21 2.61; O -2.34 -1.44 1.79; In -1.67 2.46 -1.72; O 1.52 2.08 -2.33; In -1.23 -0.31 3.25", "H's_wavenumbers_cm⁻¹": [3580, 972, 580], "trapped_electrons'_Kohn–Sham_level_eV": {"r²SCAN": -0.51, "HSE06": -1.07, "DD-PBE0": -1.67, "HISS": -1.64, "HSE06, relaxed": -1.14}, "formation_energy_eV": {"r²SCAN": 0.8, "HSE06": 0.56, "DD-PBE0": 0.29, "HISS": 0.21, "HSE06, relaxed": 0.53}, "of_which_the_images'_correction_in_r²SCAN_eV": 0.01, "relaxed_at_+1,_in_r²SCAN_at_the_lower_cutoff": {"over_the_form_given_at_+1_eV": 0.93, "film's_furthest_atom_from_its_first_place_Å": 0.83}}], "level_(+1/−1)_from_the_conduction_edge_eV": {"r²SCAN": 1.17, "HSE06": 1.03, "DD-PBE0": 0.75, "HISS": 0.72, "HSE06, relaxed": 0.96}, "that_level_with_each_form_at_−1_eV": {"searched as H⁻ on metal": {"r²SCAN": 1.62, "HSE06": 1.54, "DD-PBE0": 1.26, "HISS": 1.23, "HSE06, relaxed": 1.48}, "searched as a hydroxyl beside two trapped electrons": {"r²SCAN": 1.17, "HSE06": 1.03, "DD-PBE0": 0.75, "HISS": 0.72, "HSE06, relaxed": 0.96}}, "stable_charge_at_the_conduction_edge,_before_any_hop": {"r²SCAN": "+1", "HSE06": "+1", "DD-PBE0": "+1", "HISS": "+1", "HSE06, relaxed": "+1"}, "those_methods_agree_on_it": true, "notes": ["In the first form at −1, the film doesn't go back once the defect is undone, but in r²SCAN stays 0.19 eV over where it began.", "In the second form at −1, the film doesn't go back once the defect is undone, but in r²SCAN stays 0.14 eV over where it began."], "note_on_the_runs": "A run of rough relaxations has up to four, with the time of all and the steps of the longest.", "run_times": ["rough r²SCAN relaxations of a search, in our DFT code, 31 runs (180 to 181 atoms): 38 to 690 s each on 8 vCPUs (AMD EPYC).", "relaxations with a learned potential, and not DFT, 2 runs (181 atoms): 6 to 8 s each on one shared H100.", "r²SCAN relaxation and single point, in our DFT code, 5 runs (180 to 181 atoms): 221 to 380 s each on 8 vCPUs (AMD EPYC, Intel Xeon).", "single points in HSE06, DD-PBE0, HISS, with the search for lower states, in our DFT code, 3 runs (180 to 181 atoms): 36 to 48 s each on one H200.", "HSE06 relaxation and single point, in our DFT code, 3 runs (180 to 181 atoms): 21 to 29 s each on one H200.", "r²SCAN force constants by finite differences, in our DFT code, 3 runs (181 atoms): 331 to 668 s each on 8 vCPUs (AMD EPYC).", "the molecule H₂ in each method, in our DFT code (2 atoms): 69 s on one H200.", "rough r²SCAN relaxations of a search, in our DFT code, 26 runs (180 to 181 atoms): 199 to 4,042 s each on 4 vCPUs (AMD EPYC, Intel Xeon).", "single points in HSE06, DD-PBE0, HISS, with the search for lower states, in our DFT code (181 atoms): 40 s on one H100.", "HSE06 relaxation and single point, in our DFT code (181 atoms): 766 s on 16 vCPUs (AMD EPYC).", "r²SCAN relaxation and single point, in our DFT code (180 atoms): 15 s on one H200.", "single points in r²SCAN, HSE06, DD-PBE0, HISS, with the search for lower states, in our DFT code (180 atoms): 147 s on one H200.", "single points in HSE06, with the search for lower states, in our DFT code (180 atoms): 46 s on one H200."]}